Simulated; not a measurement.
{"formula": "NaCoBr3", "space_group": "Ama2", "property": "relaxed structure and formation energy", "method": {"name": "r²SCAN+U+rVV10 (U = 2.3 eV on Co)", "program": "dft", "known_error": "On oxides and halides with a U in our tests, it missed measured formation enthalpies by 0.03 eV per atom and volumes by 2% on average. Its competing phases and elements may have used any of our builds. Put on one zero, their energies agreed within 0.13 meV per atom in nine of ten, but about one magnetic run in fifty ended in another state."}, "notes": ["A learned potential took the relaxation's first steps, and DFT finished it. No distortion of lower symmetry was looked for, except any that an order of spins or orbitals brings, so the crystal may be unstable against one.", "The hull is built from a list of measured and predicted phases of these elements, in the same method. Most of those were relaxed by a learned potential and then loosely by DFT, which in a few left the potential's cell as it was.", "The energies of the metals with a U, and of O₂, F₂ and Cl₂, each have a shift that is fitted to measured formation enthalpies.", "A label such as Br1 counts that element's sites, in the structure's order.", "The formation energy is relative to bcc Na, Co's fitted energy and solid Br₂.", "Our list of phases has no other structure of this formula, so none was compared.", "Its gap is called direct or indirect in the zone of the magnetic cell, which is twice as large as the crystal's primitive cell and folds its bands.", "In our tests on five chlorides and bromides, the gap in r²SCAN with a U was up to 1.5 eV too narrow.", "r²SCAN+U+rVV10 can choose the wrong magnetic order, or give one to a crystal that really has none."], "caution": "Some of these results are doubtful; see the notes after them.", "structure": {"cell": {"a": 4.045, "b": 22.389, "c": 6.701}, "sites": [["Na", "4b", 0.25, 0.1729, 0], ["Co", "4b", 0.25, 0.3819, 0.0633], ["Br", "4b", 0.25, 0.07, 0.7001], ["Br", "4b", 0.25, 0.2839, 0.2166], ["Br", "4b", 0.25, 0.3921, 0.7112]], "relaxed_in": "r²SCAN+U+rVV10 (U = 2.3 eV on Co)", "before_relaxation": {"source": "a calculated one from the Alexandria database", "space_group": "Ama2", "cell": {"a": 4.047, "b": 24.165, "c": 6.9}, "sites": [["Na", "4b", 0.25, 0.1771, 0], ["Co", "4b", 0.25, 0.3761, 0.0623], ["Br", "4b", 0.25, 0.0782, 0.6865], ["Br", "4b", 0.25, 0.286, 0.2109], ["Br", "4b", 0.25, 0.3823, 0.7209]]}}, "values": {"formation_energy_eV_per_atom": -1.069, "energy_above_hull_meV_per_atom": 58, "band_gap_eV": 3.01, "gap_is_direct": true, "least_direct_gap_eV": 3.01, "density_g_per_cm3": 3.52, "volume_Å3_per_atom": 30.34, "magnetic_order": "antiferromagnetic", "kind_of_order_is_decided_in_this_method": true, "net_moment_μB_per_formula_unit": 0.0, "dimensions_of_bonding": 2, "is_polar": true, "nearest_neighbours_Å": {"Co–Br": 2.37, "Na–Br": 2.87}, "neighbours": {"Na": "6 Br at 2.87 to 3.06 Å [NaBr₆ octahedron, angles 80 to 101°]", "Co": "4 Br (1 at 2.37, 1 at 2.42 and 2 at 2.47 Å) [CoBr₄ tetrahedron, angles 104 to 121°]", "Br1": "2 Co at 2.47 Å (110° apart) and 1 Na at 3.06 Å", "Br2": "1 Co at 2.42 Å and 3 Na (1 at 2.88 and 2 at 2.94 Å)", "Br3": "1 Co at 2.37 Å and 2 Na at 2.87 Å"}, "shortest_distances_of_other_pairs_Å": {"Na–Co": 3.76}, "lowest_mixture_of_other_formulas": [{"formula": "CoBr2", "space_group": "P-3m1", "share_of_atoms": 0.6, "formation_energy_eV_per_atom": -0.679, "structure_is_from": "the Materials Project"}, {"formula": "NaBr", "space_group": "Fm-3m", "share_of_atoms": 0.4, "formation_energy_eV_per_atom": -1.8, "structure_is_from": "the Materials Project"}], "energy_above_that_mixture_meV_per_atom": 58}, "notes_on_the_results": {"notes": ["Through its 6 Br, Na shares edges with 2 Na and 2 Co, and corners with 4 Na (Na–Br–Na 128°) and 3 Co. Through its 4 Br, Co shares edges with 2 Na, and corners with 3 Na and 2 Co (Co–Br–Co 110°).", "The strongest bonds, judged by their lengths, form layers, and the shortest contact between those is Br–Br at 3.73 Å.", "Occupations of the d shells' natural orbitals, out of 1 for each spin, with U = 2.3 eV on Co: Co, majority 1.00 × 5 and minority 1.00, 0.99, 0.13, 0.12, 0.09.", "The electrons with a U may settle in several states, and this is the lowest that a search found in this cell."]}, "run_times": {"relaxation_and_ground_state": ["The learned potential PET-OMat, first guess at the structure, which DFT may not use (10 atoms): 12 s on 4 vCPUs (Intel Xeon).", "r²SCAN+U+rVV10 single point, 10 runs: from 16 s (10 atoms, 36 k-points, light settings) to 44 s (10 atoms, 36 k-points, spin-polarised) on 4 vCPUs (Intel Xeon), summing to 5.0 min.", "r²SCAN+U+rVV10 single point, 12 runs (spin-polarised, light settings): from 8 s (10 atoms, 96 k-points) to 38 s (20 atoms, 48 k-points) on 16 vCPUs, summing to 3.3 min.", "r²SCAN+U+rVV10 search for the lowest filling of the orbitals, 2 runs (spin-polarised, light settings): 66 s (20 atoms, 6 k-points) and 2.9 min (10 atoms, 12 k-points) on 4 vCPUs (Intel Xeon).", "r²SCAN+U+rVV10 relaxation, 7 runs (spin-polarised): from 11 s (10 atoms, 36 k-points, 2 steps) to 85 s (20 atoms, 72 k-points, 4 steps) on 16 vCPUs, summing to 4.0 min.", "r²SCAN+U+rVV10 single point with band energies, 2 runs (20 atoms, 72 k-points, spin-polarised): 26 s (bands at 51 k-points) and 52 s (bands at 18 k-points) on 16 vCPUs.", "Together these used 2.9 vCPU-hours."]}}